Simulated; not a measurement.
{"formula": "TlIn3F10", "space_group": "Pmma", "property": "infrared spectrum", "method": {"name": "r²SCAN, from the harmonic vibrations at Γ and the Born charges", "program": "dft", "known_error": "In our tests of r²SCAN on 200 measured infrared and Raman lines of 41 crystals, half of the frequencies were within 1.6% and nine in ten within 7%, soft ones worst, but no intensity was compared with a measurement."}, "notes": ["By symmetry, the optical modes are 10Ag + 7B1g + 9B2g + 10B3g, seen in Raman spectra alone; 14B1u + 10B2u + 13B3u, seen in infrared spectra alone; and 8Au, seen in neither.", "Only a few kinds of bond are examined in naming a mode's motion, so it may also stretch others.", "The lines are at their harmonic, transverse frequencies, and a negative one is imaginary. Stability away from Γ wasn't calculated. Intensities are areas, averaged over directions and for a mole of the formula as it's written. A relative one has the largest as 100, and is null where symmetry forbids the line. Brackets give the direction of the field that is absorbed. Only the main shares of the kinetic energy are given.", "The values leave out spin–orbit coupling.", "The remaining notes are on the crystal's structure and ground state.", "Without spin–orbit coupling, the gap in r²SCAN of a halide of Tl or Pb is typically about 10% too narrow."], "caution": "Some of these results are doubtful; see the notes after them.", "structure": {"cell": {"a": 7.984, "b": 7.806, "c": 6.648}, "sites": [["Tl", "2e", 0.25, 0, 0.0098], ["In", "2b", 0, 0.5, 0], ["In", "4h", 0, 0.2302, 0.5], ["F", "2d", 0, 0.5, 0.5], ["F", "2f", 0.25, 0.5, 0.9034], ["F", "4i", 0.0425, 0, 0.3242], ["F", "4k", 0.25, 0.2181, 0.5869], ["F", "8l", 0.0608, 0.3017, 0.1948]], "relaxed_in": "r²SCAN", "starting_structure": "a calculated one from the Materials Cloud three-dimensional crystals database, as copied in the data set Massive Atomic Diversity"}, "values": {"infrared_active_lines": 37, "strongest_line_cm-1": 521, "its_intensity_km_per_mol": 438, "total_intensity_km_per_mol": 3356, "highest_polar_longitudinal_frequency_cm-1": 587, "lines": [{"frequency_cm-1": -19, "symmetry": "B3u (∥ a)", "relative_intensity": 0, "raman_active": false, "kinetic_energy": "F 55%, In 32%"}, {"frequency_cm-1": 17, "symmetry": "B3g", "relative_intensity": null, "raman_active": true, "kinetic_energy": "Tl 99%"}, {"frequency_cm-1": 29, "symmetry": "B2u (∥ b)", "relative_intensity": 5, "raman_active": false, "kinetic_energy": "Tl 71%, In 16%"}, {"frequency_cm-1": 37, "symmetry": "B3u (∥ a)", "relative_intensity": 3, "raman_active": false, "kinetic_energy": "Tl 54%, F 23%, In 23%"}, {"frequency_cm-1": 43, "symmetry": "B1u (∥ c)", "relative_intensity": 2, "raman_active": false, "kinetic_energy": "F 97%"}, {"frequency_cm-1": 45, "symmetry": "Ag", "relative_intensity": null, "raman_active": true, "kinetic_energy": "Tl 99%"}, {"frequency_cm-1": 48, "symmetry": "Au", "relative_intensity": null, "raman_active": false, "kinetic_energy": "In 73%, F 27%"}, {"frequency_cm-1": 54, "symmetry": "B2g", "relative_intensity": null, "raman_active": true, "kinetic_energy": "Tl 96%"}, {"frequency_cm-1": 55, "symmetry": "B1u (∥ c)", "relative_intensity": 11, "raman_active": false, "kinetic_energy": "Tl 65%, F 21%"}, {"frequency_cm-1": 55, "symmetry": "B3u (∥ a)", "relative_intensity": 0, "raman_active": false, "kinetic_energy": "In 58%, F 38%"}, {"frequency_cm-1": 68, "symmetry": "B1g", "relative_intensity": null, "raman_active": true, "kinetic_energy": "In 65%, F 35%"}, {"frequency_cm-1": 74, "symmetry": "B1u (∥ c)", "relative_intensity": 7, "raman_active": false, "kinetic_energy": "F 93%"}, {"frequency_cm-1": 79, "symmetry": "B3u (∥ a)", "relative_intensity": 0, "raman_active": false, "kinetic_energy": "F 63%, In 36%"}, {"frequency_cm-1": 92, "symmetry": "B3u (∥ a)", "relative_intensity": 0, "raman_active": false, "kinetic_energy": "F 53%, In 47%"}, {"frequency_cm-1": 94, "symmetry": "B2g", "relative_intensity": null, "raman_active": true, "kinetic_energy": "F 97%"}, {"frequency_cm-1": 95, "symmetry": "Ag", "relative_intensity": null, "raman_active": true, "kinetic_energy": "F 100%"}, {"frequency_cm-1": 95, "symmetry": "B3g", "relative_intensity": null, "raman_active": true, "kinetic_energy": "F 93%"}, {"frequency_cm-1": 97, "symmetry": "B1u (∥ c)", "relative_intensity": 14, "raman_active": false, "kinetic_energy": "F 63%, In 36%"}, {"frequency_cm-1": 112, "symmetry": "B3g", "relative_intensity": null, "raman_active": true, "kinetic_energy": "In 50%, F 50%"}, {"frequency_cm-1": 123, "symmetry": "B1g", "relative_intensity": null, "raman_active": true, "kinetic_energy": "F 63%, In 37%"}, {"frequency_cm-1": 125, "symmetry": "B2u (∥ b)", "relative_intensity": 9, "raman_active": false, "kinetic_energy": "F 57%, In 43%"}, {"frequency_cm-1": 131, "symmetry": "Au", "relative_intensity": null, "raman_active": false, "kinetic_energy": "F 79%, In 21%"}, {"frequency_cm-1": 136, "symmetry": "B2u (∥ b)", "relative_intensity": 27, "raman_active": false, "kinetic_energy": "F 88%"}, {"frequency_cm-1": 138, "symmetry": "B1u (∥ c)", "relative_intensity": 0, "raman_active": false, "kinetic_energy": "F 60%, In 39%"}, {"frequency_cm-1": 139, "symmetry": "B1g", "relative_intensity": null, "raman_active": true, "kinetic_energy": "In 65%, F 35%"}, {"frequency_cm-1": 141, "symmetry": "B3u (∥ a)", "relative_intensity": 5, "raman_active": false, "kinetic_energy": "F 77%, In 23%"}, {"frequency_cm-1": 144, "symmetry": "B3g", "relative_intensity": null, "raman_active": true, "kinetic_energy": "F 95%"}, {"frequency_cm-1": 154, "symmetry": "B2u (∥ b)", "relative_intensity": 0, "raman_active": false, "kinetic_energy": "F 100%"}, {"frequency_cm-1": 157, "symmetry": "Ag", "relative_intensity": null, "raman_active": true, "kinetic_energy": "F 88%"}, {"frequency_cm-1": 158, "symmetry": "B2g", "relative_intensity": null, "raman_active": true, "kinetic_energy": "F 98%"}, {"frequency_cm-1": 159, "symmetry": "Ag", "relative_intensity": null, "raman_active": true, "kinetic_energy": "F 97%"}, {"frequency_cm-1": 160, "symmetry": "B1u (∥ c)", "relative_intensity": 7, "raman_active": false, "kinetic_energy": "In 50%, F 49%"}, {"frequency_cm-1": 161, "symmetry": "Au", "relative_intensity": null, "raman_active": false, "kinetic_energy": "In 61%, F 39%"}, {"frequency_cm-1": 166, "symmetry": "B3g", "relative_intensity": null, "raman_active": true, "kinetic_energy": "F 58%, In 42%"}, {"frequency_cm-1": 180, "symmetry": "B3u (∥ a)", "relative_intensity": 62, "raman_active": false, "kinetic_energy": "F 71%, In 29%"}, {"frequency_cm-1": 184, "symmetry": "B2u (∥ b)", "relative_intensity": 17, "raman_active": false, "kinetic_energy": "F 65%, In 35%"}, {"frequency_cm-1": 185, "symmetry": "B1u (∥ c)", "relative_intensity": 2, "raman_active": false, "kinetic_energy": "F 79%, In 21%"}, {"frequency_cm-1": 185, "symmetry": "B3g", "relative_intensity": null, "raman_active": true, "kinetic_energy": "F 91%"}, {"frequency_cm-1": 210, "symmetry": "Ag", "relative_intensity": null, "raman_active": true, "kinetic_energy": "F 97%"}, {"frequency_cm-1": 221, "symmetry": "B3u (∥ a)", "relative_intensity": 17, "raman_active": false, "kinetic_energy": "F 59%, In 41%"}, {"frequency_cm-1": 223, "symmetry": "B2u (∥ b)", "relative_intensity": 6, "raman_active": false, "kinetic_energy": "F 99%"}, {"frequency_cm-1": 227, "symmetry": "B1u (∥ c)", "relative_intensity": 0, "raman_active": false, "kinetic_energy": "F 97%"}, {"frequency_cm-1": 229, "symmetry": "B2g", "relative_intensity": null, "raman_active": true, "kinetic_energy": "In 94%"}, {"frequency_cm-1": 247, "symmetry": "Ag", "relative_intensity": null, "raman_active": true, "kinetic_energy": "F 51%, In 49%"}, {"frequency_cm-1": 254, "symmetry": "B1u (∥ c)", "relative_intensity": 33, "raman_active": false, "kinetic_energy": "F 88%"}, {"frequency_cm-1": 256, "symmetry": "Ag", "relative_intensity": null, "raman_active": true, "kinetic_energy": "F 76%, In 24%"}, {"frequency_cm-1": 258, "symmetry": "B1g", "relative_intensity": null, "raman_active": true, "kinetic_energy": "F 81%, In 19%"}, {"frequency_cm-1": 265, "symmetry": "Au", "relative_intensity": null, "raman_active": false, "kinetic_energy": "F 78%, In 22%"}, {"frequency_cm-1": 269, "symmetry": "B3g", "relative_intensity": null, "raman_active": true, "kinetic_energy": "F 74%, In 26%"}, {"frequency_cm-1": 276, "symmetry": "B2u (∥ b)", "relative_intensity": 50, "raman_active": false, "kinetic_energy": "F 75%, In 24%"}, {"frequency_cm-1": 279, "symmetry": "B2g", "relative_intensity": null, "raman_active": true, "kinetic_energy": "F 98%"}, {"frequency_cm-1": 280, "symmetry": "B1u (∥ c)", "relative_intensity": 51, "raman_active": false, "kinetic_energy": "In 56%, F 44%"}, {"frequency_cm-1": 287, "symmetry": "B3u (∥ a)", "relative_intensity": 5, "raman_active": false, "kinetic_energy": "F 77%, In 23%"}, {"frequency_cm-1": 294, "symmetry": "B3g", "relative_intensity": null, "raman_active": true, "kinetic_energy": "In 55%, F 45%"}, {"frequency_cm-1": 302, "symmetry": "B1g", "relative_intensity": null, "raman_active": true, "kinetic_energy": "F 99%", "motion": "stretches In–F"}, {"frequency_cm-1": 303, "symmetry": "Ag", "relative_intensity": null, "raman_active": true, "kinetic_energy": "F 94%"}, {"frequency_cm-1": 305, "symmetry": "B3g", "relative_intensity": null, "raman_active": true, "kinetic_energy": "F 96%", "motion": "stretches In–F"}, {"frequency_cm-1": 306, "symmetry": "B1u (∥ c)", "relative_intensity": 9, "raman_active": false, "kinetic_energy": "F 71%, In 29%"}, {"frequency_cm-1": 315, "symmetry": "B1u (∥ c)", "relative_intensity": 29, "raman_active": false, "kinetic_energy": "In 51%, F 49%"}, {"frequency_cm-1": 332, "symmetry": "B3u (∥ a)", "relative_intensity": 14, "raman_active": false, "kinetic_energy": "F 90%"}, {"frequency_cm-1": 352, "symmetry": "B1u (∥ c)", "relative_intensity": 25, "raman_active": false, "kinetic_energy": "F 75%, In 25%"}, {"frequency_cm-1": 356, "symmetry": "Au", "relative_intensity": null, "raman_active": false, "kinetic_energy": "F 95%", "motion": "stretches In–F"}, {"frequency_cm-1": 383, "symmetry": "B2u (∥ b)", "relative_intensity": 78, "raman_active": false, "kinetic_energy": "F 92%", "motion": "stretches In–F"}, {"frequency_cm-1": 392, "symmetry": "B2g", "relative_intensity": null, "raman_active": true, "kinetic_energy": "F 100%", "motion": "stretches In–F"}, {"frequency_cm-1": 430, "symmetry": "B2g", "relative_intensity": null, "raman_active": true, "kinetic_energy": "F 98%", "motion": "stretches In–F"}, {"frequency_cm-1": 444, "symmetry": "Ag", "relative_intensity": null, "raman_active": true, "kinetic_energy": "F 97%", "motion": "stretches In–F"}, {"frequency_cm-1": 458, "symmetry": "Au", "relative_intensity": null, "raman_active": false, "kinetic_energy": "F 94%", "motion": "stretches In–F"}, {"frequency_cm-1": 460, "symmetry": "B1g", "relative_intensity": null, "raman_active": true, "kinetic_energy": "F 98%", "motion": "stretches In–F"}, {"frequency_cm-1": 464, "symmetry": "B3g", "relative_intensity": null, "raman_active": true, "kinetic_energy": "F 98%", "motion": "stretches In–F"}, {"frequency_cm-1": 468, "symmetry": "B3u (∥ a)", "relative_intensity": 0, "raman_active": false, "kinetic_energy": "F 90%", "motion": "stretches In–F"}, {"frequency_cm-1": 474, "symmetry": "B1u (∥ c)", "relative_intensity": 71, "raman_active": false, "kinetic_energy": "F 90%", "motion": "stretches In–F"}, {"frequency_cm-1": 477, "symmetry": "Au", "relative_intensity": null, "raman_active": false, "kinetic_energy": "F 92%", "motion": "stretches In–F"}, {"frequency_cm-1": 479, "symmetry": "B2u (∥ b)", "relative_intensity": 17, "raman_active": false, "kinetic_energy": "F 92%", "motion": "stretches In–F"}, {"frequency_cm-1": 488, "symmetry": "B3u (∥ a)", "relative_intensity": 35, "raman_active": false, "kinetic_energy": "F 90%", "motion": "stretches In–F"}, {"frequency_cm-1": 519, "symmetry": "B1g", "relative_intensity": null, "raman_active": true, "kinetic_energy": "F 89%", "motion": "stretches In–F"}, {"frequency_cm-1": 521, "symmetry": "B3u (∥ a)", "relative_intensity": 100, "raman_active": false, "kinetic_energy": "F 90%", "motion": "stretches In–F"}, {"frequency_cm-1": 530, "symmetry": "Ag", "relative_intensity": null, "raman_active": true, "kinetic_energy": "F 99%", "motion": "stretches In–F"}, {"frequency_cm-1": 538, "symmetry": "B2g", "relative_intensity": null, "raman_active": true, "kinetic_energy": "F 100%", "motion": "stretches In–F"}, {"frequency_cm-1": 556, "symmetry": "B2u (∥ b)", "relative_intensity": 52, "raman_active": false, "kinetic_energy": "F 95%", "motion": "stretches In–F"}, {"frequency_cm-1": 561, "symmetry": "B2g", "relative_intensity": null, "raman_active": true, "kinetic_energy": "F 100%", "motion": "stretches In–F"}, {"frequency_cm-1": 578, "symmetry": "Au", "relative_intensity": null, "raman_active": false, "kinetic_energy": "F 98%", "motion": "stretches In–F"}]}, "ground_state": {"method": "r²SCAN", "program": "dft", "energy_above_hull_meV_per_atom": 0, "magnetic_order": "none"}, "notes_on_the_results": {"notes": ["The Born charges, as means over directions and each element's atoms, are 1.64 for Tl, 3.40 for In and −1.18 for F. A line's dipole needn't follow from the mean Born charges, since their principal values run from −1.95 to −0.66 for F.", "The lowest vibration at Γ, at 19i cm⁻¹, is too near zero to tell whether the crystal would distort."]}, "run_times": {"this_property": ["r²SCAN DFPT Γ-point phonons, permittivity and Born charges with their ground state (28 atoms, 24 k-points, further k-points of its own for the field's response): 91 s on 16 vCPUs (AMD EPYC)."]}}